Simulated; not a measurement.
{"formula": "Fr2NaCdF6", "space_group": "Fm-3m", "property": "optical response and colour of a metal", "method": {"name": "r²SCAN", "program": "dft", "known_error": "In our tests on 21 metals, its reflectance near 633 nm missed the measured one by 4 percentage points in the median, but by 19 to 28 in copper, TiN and AuAl₂, and in an earlier test by 38 in VN."}, "notes": ["The spectrum is that of independent particles, without local fields or spin–orbit coupling. The free electrons' damping isn't calculated, but taken as 0.1 eV. The transitions between bands are smeared by 0.1 eV, and their lifetimes, which would smooth peaks and dips, are left out.", "A reflectance is a flat surface's at normal incidence, and the colour is that of its mirror reflection in daylight. They and ε are means over polarisations. The film is free-standing and has that mean ε, and the sunlight is AM1.5G. The sphere is far smaller than the wavelength, and a value for a range is a mean over photon energy. The dip is the lowest clear local minimum from 390 to 750 nm, and its place is only rough.", "These are the figures of the magnetic order that is given, and can change much with that order. The plasma energy and colour can be far off if the moments are false.", "The lowest plasmon is taken as the first energy at which ε₁ rises through zero with an ε₂ under 2, or under 5 if that zero is sharp. The strongest peak of energy loss can lie far higher.", "The remaining notes are on the crystal's structure and ground state.", "Nearly all the compounds of Fr from which the hull is built are copies of like elements' compounds, so a missing competing phase is likelier than usual.", "Without a U, r²SCAN can turn an insulating oxide or halide with moments into a metal.", "r²SCAN can give a metal moments that are too large, or that the real one lacks, and can choose the wrong order."], "caution": "The crystal's structure or ground state is in some doubt; see the notes after the results.", "structure": {"cell": {"a": 9.04}, "sites": [["Fr", "8c", 0.25, 0.25, 0.25], ["Na", "4a", 0, 0, 0], ["Cd", "4b", 0.5, 0.5, 0.5], ["F", "24e", 0.2613, 0, 0]], "relaxed_in": "r²SCAN", "starting_structure": "a guess, made by putting other elements into another crystal's structure, with its cell estimated from like compounds, by learned potentials and a fit to DFT's volumes"}, "values": {"unscreened_plasma_energy_of_free_electrons_eV": 0.67, "lowest_plasmon_eV": 0.5, "interband_onset_eV": null, "width_of_clear_window_above_plasmon_eV": 0.09, "reflectance_percent": {"450 nm": 1, "550 nm": 25, "633 nm": 29, "650 nm": 30}, "permittivity_at_633_nm": {"ε1": -0.3, "ε2": 3.8}, "dip_in_reflectance": {"wavelength_nm": 490, "reflectance_percent": 0}, "interband_ε2": {"0.5 eV": 0.32, "0.75 eV": 1.6, "1 eV": 0.85, "1.25 eV": 1.5, "1.5 eV": 0.1, "2 eV": 3.0, "3 eV": 0.0, "5 eV": 0.0}, "plasmonic_quality_−ε1/ε2_at_633_nm": 0.08, "colour_CIELAB": {"L*": 50, "a*": 2, "b*": 69, "C*": 69}, "sunlight_absorbed_by_an_opaque_piece_percent": 87, "daylight_through_a_10_nm_film_percent": 86, "absorption_of_a_small_sphere_in_water_um2_per_um3": {"400 to 700 nm": 11, "700 to 1350 nm": 3.2}, "mean_interband_ε2_from_800_to_2500_nm": 1.0}, "ground_state": {"method": "r²SCAN", "program": "dft", "energy_above_hull_meV_per_atom": 9, "magnetic_order": "ferromagnetic"}, "notes_on_the_results": {"notes": ["With the transitions between bands, the lowest plasmon lies at 0.50 eV, where the mean ε₁ rises through zero and ε₂, with the free electrons' part, is 0.66.", "Up to 8 eV, the mean ε₂ of the transitions between bands has local peaks of 1.8 at 0.7 eV, 2.1 at 1.2 eV and 6.5 at 1.8 eV. It is already over 1 at 0.3 eV, the lowest energy that is looked at, so no onset is given. But it falls under 1 higher up. Counting only energies below 5 eV, it stays there longest from 2.28 eV, and that stretch ends at 8.23 eV. It stays under 1 from the plasmon up to 0.59 eV, which is a clear window of 0.09 eV, less than the transitions are smeared by.", "Between 0.5 and 5 eV, a small sphere of it in water absorbs with its most prominent peak at 1.99 eV, where its cross-section for each volume is 33 μm² per μm³ and ε is −0.27 + 3.2i. The sphere's plasmon needs ε₁ near −3.5 and a small ε₂.", "The remaining notes are on the crystal's structure and ground state.", "The Cd ions lie on a symmetry axis and, by a rough count from the net moment, may have their d level partly filled. Uniform strains that split it led to no clearly lower state, but no run started from a Jahn–Teller distortion that alternates from ion to ion. So r²SCAN could have missed a gap that needs such a distortion, or an order of the orbitals or charges."]}, "run_times": {"this_property": ["r²SCAN single point with independent-particle optics (10 atoms, 8×8×8 k-mesh, 55 empty bands, k·p interpolation between the k-points, spin-polarised): 15 min on 4 vCPUs (Intel Xeon)."]}}